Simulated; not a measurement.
{"series": "In on Sr's site in different crystals", "what_changes": "the host, in order of its band gap", "about": "These values are gathered from the members' own records, and the series may have further members that aren't given here. A pair of members is compared in the methods that have both. The methods disagree on it if two put it in opposite orders, each by more than any stated margin, and it's otherwise too close to tell if one is within that margin. Signs are counted likewise. A percentage is null where the mean size is within the margin. Agreement between methods doesn't show that they're right.", "quantities": [{"quantity": "the donor level, at which it stops being positive, in eV below the conduction-band bottom", "methods_and_checks": ["Each member is one guest atom in a supercell at one k-point, corrected for the cell's size, and usually by a larger cell in r²SCAN, which in narrow gaps has four. With VASP its structures were searched for in PBEsol and relaxed in r²SCAN, with rVV10 where that is named. The hybrids HSE06 and DD-RSH-CAM, in our DFT code, start mainly from those and from each other's, and r²SCAN's levels are set against HSE06's band edges, so the three aren't independent. Spin–orbit coupling is left out. Where an element has several sites, members may be on different ones. A value that isn't settled is left out, and the members' own records have further doubts. On 104 measured levels r²SCAN was 14% of the gap off on average, which passed our mark. It missed on 3d metals on a site and in Ge. On 105 measured levels HSE06 was 13% of the gap off on average, which passed our mark. It missed on 3d metals on a site, on interstitials and in Ge. On 98 measured levels DD-RSH-CAM was 16% of the gap off on average, which passed our mark. It missed on 3d metals on a site, on interstitials, in Ge, on single acceptors, on interstitial hydrogen and on 3d metals. The tests of the method as it's run here weren't blind: the calculation, and our rules for which values count, were refined after results on those cases had been seen, though nothing was fitted to them. In earlier blind tests against measurement, all three passed our mark on hydrogen and missed it on single donors, and r²SCAN passed it on 3d metals and missed it on single acceptors. A level in the gap is never negative, so the tally of signs says nothing here."], "members": [{"member": "SrTiO3 (Pm-3m)", "note": "It is (+1/−1) in each method. The host is probably unstable at 0 K.", "r²SCAN": 0.44, "HSE06": 0.45, "DD-RSH-CAM": 0.93}, {"member": "SrBi2Ta2O9 (Cmc2_1)", "note": "It is (+1/−1) in HSE06 and DD-RSH-CAM. It rests on a trapped carrier's orbital in r²SCAN.", "r²SCAN": 0.56, "HSE06": 0.56, "DD-RSH-CAM": 0.81}], "agreement": {"margin": 0.05, "all methods": {"on_each_member's_sign": {"agree": 2, "disagree": 0}, "on_each_pair's_order": {"agree": 0, "disagree": 1}}, "HSE06 against r²SCAN": {"on_each_member's_sign": {"agree": 2, "disagree": 0}, "on_each_pair's_order": {"agree": 1, "disagree": 0}, "mean_difference": 0.005, "mean_absolute_difference_as_percent_of_the_mean_size": 1.0, "mean_absolute_difference_in_changes_between_members_as_percent_of_their_mean_size": 8.3}, "DD-RSH-CAM against r²SCAN": {"on_each_member's_sign": {"agree": 2, "disagree": 0}, "on_each_pair's_order": {"agree": 0, "disagree": 1}, "mean_difference": 0.37, "mean_absolute_difference_as_percent_of_the_mean_size": 74.0, "mean_absolute_difference_in_changes_between_members_as_percent_of_their_mean_size": 200.0}}}, {"quantity": "the acceptor level, at which it turns negative, in eV above the valence-band top", "methods_and_checks": ["Each member is one guest atom in a supercell at one k-point, corrected for the cell's size, and usually by a larger cell in r²SCAN, which in narrow gaps has four. With VASP its structures were searched for in PBEsol and relaxed in r²SCAN, with rVV10 where that is named. The hybrids HSE06 and DD-RSH-CAM, in our DFT code, start mainly from those and from each other's, and r²SCAN's levels are set against HSE06's band edges, so the three aren't independent. Spin–orbit coupling is left out. Where an element has several sites, members may be on different ones. A value that isn't settled is left out, and the members' own records have further doubts. On 104 measured levels r²SCAN was 14% of the gap off on average, which passed our mark. It missed on 3d metals on a site and in Ge. On 105 measured levels HSE06 was 13% of the gap off on average, which passed our mark. It missed on 3d metals on a site, on interstitials and in Ge. On 98 measured levels DD-RSH-CAM was 16% of the gap off on average, which passed our mark. It missed on 3d metals on a site, on interstitials, in Ge, on single acceptors, on interstitial hydrogen and on 3d metals. The tests of the method as it's run here weren't blind: the calculation, and our rules for which values count, were refined after results on those cases had been seen, though nothing was fitted to them. In earlier blind tests against measurement, all three passed our mark on hydrogen and missed it on single donors, and r²SCAN passed it on 3d metals and missed it on single acceptors. A level in the gap is never negative, so the tally of signs says nothing here."], "members": [{"member": "SrTiO3 (Pm-3m)", "note": "It is (+1/−1) in each method. The host is probably unstable at 0 K.", "r²SCAN": 2.89, "HSE06": 2.88, "DD-RSH-CAM": 3.34}, {"member": "SrBi2Ta2O9 (Cmc2_1)", "note": "It is (+1/−1) in HSE06 and DD-RSH-CAM. It rests on a trapped carrier's orbital in r²SCAN.", "r²SCAN": 3.3, "HSE06": 3.2, "DD-RSH-CAM": 3.63}], "agreement": {"margin": 0.05, "all methods": {"on_each_member's_sign": {"agree": 2, "disagree": 0}, "on_each_pair's_order": {"agree": 1, "disagree": 0}}, "HSE06 against r²SCAN": {"on_each_member's_sign": {"agree": 2, "disagree": 0}, "on_each_pair's_order": {"agree": 1, "disagree": 0}, "mean_difference": -0.055, "mean_absolute_difference_as_percent_of_the_mean_size": 1.8, "mean_absolute_difference_in_changes_between_members_as_percent_of_their_mean_size": 22.0}, "DD-RSH-CAM against r²SCAN": {"on_each_member's_sign": {"agree": 2, "disagree": 0}, "on_each_pair's_order": {"agree": 1, "disagree": 0}, "mean_difference": 0.39, "mean_absolute_difference_as_percent_of_the_mean_size": 12.6, "mean_absolute_difference_in_changes_between_members_as_percent_of_their_mean_size": 29.3}}}, {"quantity": "formation energy from the elements at 0 K, with the Fermi level in mid-gap, in eV", "methods_and_checks": ["The guest comes from its element at 0 K, and any atom that it replaces returns to its own, so no compound limits their chemical potentials. The Fermi level is in the middle of HSE06's gap, and each method has its own lowest charge there. The elements have r²SCAN's structures and magnetic orders in each method, but for weak moments and moves worth under 0.05 eV, and any change that r²SCAN found in a larger supercell is added in each. Unless it's noted otherwise, the r²SCAN and rev-vdW-DF2 values are VASP's, shifted by our DFT code's difference from it on single points in r²SCAN. The HSE06 value comes from the same code and supercells as its levels, with no dispersion forces. The rev-vdW-DF2 value comes from single points in VASP on r²SCAN's structures and spins, at each charge within 0.5 eV of the lowest in r²SCAN. HSE06's and rev-vdW-DF2's formation energies haven't been checked against measurements."], "members": [{"member": "SrTiO3 (Pm-3m)", "note": "The host is probably unstable at 0 K.", "r²SCAN": 4.37, "HSE06": 4.4, "rev-vdW-DF2": 4.48}, {"member": "SrBi2Ta2O9 (Cmc2_1)", "r²SCAN": 4.21, "HSE06": 4.29, "rev-vdW-DF2": 4.35}], "agreement": {"margin": 0.1, "all methods": {"on_each_member's_sign": {"agree": 2, "disagree": 0}, "on_each_pair's_order": {"agree": 1, "disagree": 0}}, "HSE06 against r²SCAN": {"on_each_member's_sign": {"agree": 2, "disagree": 0}, "on_each_pair's_order": {"agree": 1, "disagree": 0}, "mean_difference": 0.055, "mean_absolute_difference_as_percent_of_the_mean_size": 1.3, "mean_absolute_difference_in_changes_between_members_as_percent_of_their_mean_size": 31.2}, "rev-vdW-DF2 against r²SCAN": {"on_each_member's_sign": {"agree": 2, "disagree": 0}, "on_each_pair's_order": {"agree": 1, "disagree": 0}, "mean_difference": 0.125, "mean_absolute_difference_as_percent_of_the_mean_size": 2.9, "mean_absolute_difference_in_changes_between_members_as_percent_of_their_mean_size": 18.7}}}]}